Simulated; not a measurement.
{"formula": "CrNi2Rh5", "space_group": "I4/mmm", "property": "orbital make-up of the electronic states", "method": {"name": "r²SCAN, with Löwdin's projections of the states", "program": "our DFT code", "known_error": "In our tests on 61 crystals, our DFT code and VASP agreed within 0.05 eV on a centre and 1 point on a share nine times in ten, but another choice of orbitals often changes a share by 10 to 60% of itself, and typically moves a centre by 0.1 eV, or by 0.3 for an early metal's d and 0.7 for a metal's p."}, "notes": ["Our DFT code projects the states on free atoms' orbitals, made orthogonal by Löwdin's method, and our own script averages over energy, so counts and shares are approximate.", "A shell's centre is the mean energy of the middle 80% of its filled states, over all its element's atoms, and its marks are the means around their 10% and 90% points. Its count includes its share of the bonds, so a formally empty shell has one too.", "Energies are from the Fermi level, and states are counted down to −12 eV, or −17 for Cr 3d. A shell may have gaps between its marks, so its centre is a mean and needn't be a level. Weight in a distant band can pull a mark far out, and the centre too.", "Densities of states are of both spins, and are converged to about 5%, except beside narrow peaks and in dips. Those at the Fermi level are averaged over about 0.1 eV, so beside a steep edge they take in its tail.", "The rest of the states lies in shells that aren't named, such as most elements' outer s, or in no orbital, as between the atoms. Most metals' empty p shells aren't projected on, so their neighbours' counts and shares take in part of that weight.", "The remaining notes are on the crystal's structure and ground state.", "r²SCAN puts the magnetic metals Cr, Fe and Co too low in energy beside many of their compounds, so one that has been made can seem unstable, most of all where that element is among its competing phases.", "r²SCAN can give a metal moments that are too large, or that the real one lacks, and can choose the wrong order."], "values": {"filled_shells": {"Cr 3d": {"electrons_per_atom": 4.9, "centre_eV": -2.38, "lower_mark_eV": -5.0, "upper_mark_eV": -0.6}, "Ni 3d": {"electrons_per_atom": 8.7, "centre_eV": -2.22, "lower_mark_eV": -4.3, "upper_mark_eV": -0.7}, "Rh 4d": {"electrons_per_atom": 8.2, "centre_eV": -3.09, "lower_mark_eV": -5.3, "upper_mark_eV": -0.8}}, "states_at_the_fermi_level_per_eV_per_atom": 1.01, "mean_states_per_eV_per_atom_in_ranges_from_the_fermi_level": {"−1.5 to 0 eV": 1.42, "−0.3 to 0 eV": 1.01, "0 to 0.3 eV": 1.17, "0 to 1.5 eV": 0.89}, "shares_at_the_fermi_level_percent": {"Rh 4d": 53, "Ni 3d": 29, "Cr 3d": 10, "the rest": 8}, "states_at_the_fermi_level_per_eV_per_atom_of_its_element": {"Cr 3d": 0.81, "Ni 3d": 1.18, "Rh 4d": 0.85}}, "structure": {"cell": {"a": 3.76, "c": 14.654}, "sites": [["Cr", "2a", 0, 0, 0], ["Ni", "4e", 0, 0, 0.2504], ["Rh", "2b", 0, 0, 0.5], ["Rh", "8g", 0, 0.5, 0.1284]], "relaxed_in": "r²SCAN", "starting_structure": "a calculated one from the Alexandria database"}, "ground_state": {"method": "r²SCAN", "program": "our DFT code", "energy_above_hull_meV_per_atom": 25, "magnetic_order": "ferrimagnetic"}, "notes_on_the_results": {"notes": ["Within 1.5 eV of the Fermi level the density of states, per eV and atom and averaged over about 0.1 eV, is highest (1.94) at the lower end of that range. Within 1.5 eV of the Fermi level it is lowest (0.38) at +1.30 eV."]}, "run_times": {"this_property": ["Our DFT code, r²SCAN single point with density of states (8 atoms, 10×10×10 k-mesh, 18×18×18 k-mesh for the density of states, spin-polarised): 56 s on 16 vCPUs (AMD EPYC)."]}}